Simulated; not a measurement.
{"formula": "Hf3Ni2PtZn3", "space_group": "P-62m", "property": "plasma frequency and Fermi velocity", "method": {"name": "r²SCAN", "program": "The DFT code and BoltzTraP2 26.3.1", "known_error": "In our tests on 28 metals, its plasma frequencies missed the measured ones by 13% in the median and were mostly too high, most of all in the magnets Fe and FeSn, at 1.7 and 2.6 times the measured."}, "notes": ["BoltzTraP2 interpolated the bands from 140 irreducible k-points. The sums over the Fermi surface are at 300 K, without spin–orbit coupling. The plasma frequency is Drude's, unscreened. All electrons are taken to have one mean free path λ, which isn't calculated. Correlations that make electrons heavier are left out."], "structure": {"cell": {"a": 6.913, "c": 3.421}, "sites": [["Hf", "3f", 0.4038, 0, 0], ["Ni", "2d", "1/3", "2/3", 0.5], ["Pt", "1a", 0, 0, 0], ["Zn", "3g", 0.7239, 0, 0.5]], "relaxed_in": "r²SCAN", "starting_structure": "a calculated one from the Open Quantum Materials Database"}, "values": {"plasma_frequency_eV": 3.97, "rms_fermi_velocity_1e5_m_per_s": 4.09, "resistivity_times_mean_free_path_1e-16_ohm_m2": 13.4, "lowest_plasma_frequency_eV": 3.31, "highest_plasma_frequency_eV": 5.03, "resistivity_times_mean_free_path_along_best_axis_1e-16_ohm_m2": 8.53, "resistivity_times_mean_free_path_along_worst_axis_1e-16_ohm_m2": 18.8}, "ground_state": {"method": "r²SCAN", "program": "dft", "energy_above_hull_meV_per_atom": 33, "magnetic_order": "none"}, "notes_on_the_results": {"notes": ["The plasma frequency is 3.31 eV in the ab plane and 5.03 along c, with a root mean square of 3.97. On their own k-mesh, these sums have 0.57 states per eV and atom at the Fermi level.", "The resistivity times λ is 18.8 × 10⁻¹⁶ Ω m² in the ab plane and 8.53 along c, with a harmonic mean of 13.4."]}, "run_times": {"this_property": ["r²SCAN single point with band energies, 2 runs (9 atoms, 432 k-points): 29 s (bands at 64 k-points) and 38 s (bands at 140 k-points) on 4 vCPUs (AMD EPYC).", "r²SCAN single point with band energies (9 atoms, 432 k-points, bands at 320 k-points): 23 s on 16 vCPUs (AMD EPYC).", "BoltzTraP2, band interpolation and Boltzmann transport, 2 runs (9 atoms, 6 bands): 4 s (64 irreducible k-points) and 5 s (140 irreducible k-points) on 4 vCPUs (AMD EPYC).", "Together these used 11 vCPU-minutes."]}}